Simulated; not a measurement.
{"material": "amorphous Pr₂Si₂O₇ on GaP", "family": "amorphous insulators on silicon, germanium and other cubic channels", "design": {"channel": "GaP", "host": "Pr", "guest": "Si", "share": 0.5, "nitrogen": 0}, "what": "one periodic stack of amorphous Pr₂Si₂O₇ and GaP(001), with two interfaces", "formula": "Ga48Pr22O89P40Si22", "method": "A stack is periodic, with two abrupt interfaces on GaP(001), and has no native oxide, interlayer, hydrogen or fixed charge. Both of the channel's faces end in Ga. The insulator has just enough extra anions to take the electrons of the faces' cut bonds. The insulator was melted and quenched between the faces by the learned potential PET-MAD, with every mass set to 25 u, under restraints that keep the channel whole, its back bonds free of anions, the anions apart and the film unpolarised. Then r²SCAN relaxed it for up to about eight steps at one k-point, with the channel's inner planes held, and lined up the two sides by the potentials at their atoms. The insulator's edges are medians over 6 cells of the glass alone, which PET-MAD quenched and r²SCAN relaxed. They are from PBE0 with 1/ε∞ of exact exchange, in one snapshot of PET-MAD's zero-point and 300 K vibrations. The channel's edges are HSE06's at r²SCAN's lattice, with the valence edge raised as spin–orbit coupling raises r²SCAN's. The code is our DFT code, but for the channel's lattice and spin–orbit shift and the glass's ε∞, which are VASP's.", "check_against_measurements": {"summary": "This method failed its check, against internal photoemission from one group on 12 channels and photoemission from seven groups on silicon. Between channels, a change in the insulator's conduction edge over the channel's valence edge was 0.68 eV off (root mean square), where 0.5 was allowed and predicting no change gives 0.70. A change of insulator was 0.69 eV off for electrons, against 0.64, and 0.87 for holes, against 0.92. Without silica, both were about twice as far off as predicting no change. Against internal photoemission, the conduction edges of insulators other than silica lay 0.5 eV too low on silicon, on average, and 0.5 eV too high on germanium. Barriers for holes were 0.7 eV too high on average, and Al₂O₃'s and HfO₂'s on silicon 0.9 to 2.3 eV too high. Nine of the alloy channels weren't compared, SiGe among them. The channel's gap, which the barrier for electrons subtracts, is unchecked, as are the density, the permittivity and the bonds.", "properties": {}}, "known_limit": "Where our DFT code holds a lanthanide's 4f shell in the core, it uses pslibrary's PAW files with an added f projector. That projector was set by agreement with VASP, so a repeat in VASP isn't wholly independent.", "caveats": ["The potential feels no long-range field, and it sets where the ions near the interface end up, and so the interface's dipole. Melting eight pairs again in r²SCAN moved their mean barriers by up to 0.7 eV, and the standard errors leave that out.", "A stack has a gap if r²SCAN gives it over 0.3 eV at its one k-point. The others are averaged in, and the mean is unsound if they are the majority.", "The learned potential treated Pr as La. DFT has Pr with its 4f shell in the core, so the edges leave out any 4f levels.", "By our own rule, a cell is partly crystallised if its cations' strongest Bragg peak is over half a perfect crystal's. Glassy ones have 0.15 to 0.4 of it, and some lie between.", "The hybrid's gaps of these glasses can miss those of real films by about 2 eV either way. Silica's is 9.9 eV against a measured 8.9 (Afanas'ev and Stesmans, 2000)."], "this_stack": {"electron_barrier_ev": 2.126, "hole_barrier_ev": 2.401, "r2scan_gap_at_one_k_point_ev": 2.15}, "mean_of_all_stacks": {"electron_barrier_ev": 2.136, "hole_barrier_ev": 2.391, "percent_with_a_gap": 100.0}, "partly_crystallised": false, "strongest_bragg_peak_of_the_cations": 0.166, "mean_atom_of_the_channel_faces": {"bonds_to_insulator_anions": 2.0, "bonds_to_insulator_cations": 0.0, "bonds_along_the_face": 0.0, "share_with_under_four_bonds": 0.0}, "largest_force_left_ev_angstrom": 0.062, "quench_ps": 13.8, "structure_from_learned_potential": {"lattice_angstrom": [[10.9, 0.0, 0.0], [0.0, 10.9, 0.0], [0.0, 0.0, 32.094]], "sites_fractional": [["Ga", 0.0511, 0.0299, 0.4323], ["Ga", 0.248, 0.2466, 0.4217], ["Ga", 0.9831, 0.5051, 0.413], ["Ga", 0.2005, 0.7143, 0.4273], ["Ga", 0.53, 0.028, 0.4307], ["Ga", 0.7573, 0.2642, 0.4166], ["Ga", 0.4809, 0.4572, 0.4282], ["Ga", 0.764, 0.7561, 0.4187], ["P", 0.1217, 0.3734, 0.3808], ["P", 0.3857, 0.1249, 0.3842], ["P", 0.1247, 0.8751, 0.3853], ["P", 0.369, 0.6156, 0.3898], ["P", 0.6152, 0.3707, 0.3776], ["P", 0.891, 0.1245, 0.3863], ["P", 0.6205, 0.8797, 0.3853], ["P", 0.87, 0.6324, 0.3727], ["Ga", 0.9996, 0.2479, 0.3389], ["Ga", 0.2543, 0.9965, 0.3418], ["Ga", 0.0055, 0.759, 0.3377], ["Ga", 0.2517, 0.5007, 0.3406], ["Ga", 0.4959, 0.2441, 0.337], ["Ga", 0.7534, 0.0016, 0.3421], ["Ga", 0.4937, 0.7476, 0.343], ["Ga", 0.7442, 0.4979, 0.3367], ["P", 0.125, 0.125, 0.2972], ["P", 0.375, 0.375, 0.2972], ["P", 0.125, 0.625, 0.2972], ["P", 0.375, 0.875, 0.2972], ["P", 0.625, 0.125, 0.2972], ["P", 0.875, 0.375, 0.2972], ["P", 0.625, 0.625, 0.2972], ["P", 0.875, 0.875, 0.2972], ["Ga", 0.0, 0.0, 0.2547], ["Ga", 0.25, 0.25, 0.2547], ["Ga", 0.0, 0.5, 0.2547], ["Ga", 0.25, 0.75, 0.2547], ["Ga", 0.5, 0.0, 0.2547], ["Ga", 0.75, 0.25, 0.2547], ["Ga", 0.5, 0.5, 0.2547], ["Ga", 0.75, 0.75, 0.2547], ["P", 0.125, 0.375, 0.2123], ["P", 0.375, 0.125, 0.2123], ["P", 0.125, 0.875, 0.2123], ["P", 0.375, 0.625, 0.2123], ["P", 0.625, 0.375, 0.2123], ["P", 0.875, 0.125, 0.2123], ["P", 0.625, 0.875, 0.2123], ["P", 0.875, 0.625, 0.2123], ["Ga", 0.0, 0.25, 0.1698], ["Ga", 0.25, 0.0, 0.1698], ["Ga", 0.0, 0.75, 0.1698], ["Ga", 0.25, 0.5, 0.1698], ["Ga", 0.5, 0.25, 0.1698], ["Ga", 0.75, 0.0, 0.1698], ["Ga", 0.5, 0.75, 0.1698], ["Ga", 0.75, 0.5, 0.1698], ["P", 0.125, 0.125, 0.1274], ["P", 0.375, 0.375, 0.1274], ["P", 0.125, 0.625, 0.1274], ["P", 0.375, 0.875, 0.1274], ["P", 0.625, 0.125, 0.1274], ["P", 0.875, 0.375, 0.1274], ["P", 0.625, 0.625, 0.1274], ["P", 0.875, 0.875, 0.1274], ["Ga", 0.0015, 0.9968, 0.0827], ["Ga", 0.2549, 0.243, 0.0866], ["Ga", 0.0068, 0.4966, 0.0863], ["Ga", 0.2473, 0.7477, 0.0809], ["Ga", 0.5086, 0.992, 0.0859], ["Ga", 0.7494, 0.2505, 0.0856], ["Ga", 0.5005, 0.5004, 0.0836], ["Ga", 0.7484, 0.7548, 0.0842], ["P", 0.135, 0.3686, 0.0444], ["P", 0.375, 0.1092, 0.0467], ["P", 0.1181, 0.8728, 0.0344], ["P", 0.3783, 0.6172, 0.036], ["P", 0.6268, 0.3739, 0.0406], ["P", 0.8702, 0.1264, 0.0418], ["P", 0.6358, 0.8868, 0.0383], ["P", 0.8844, 0.6284, 0.0473], ["Ga", 0.9884, 0.2654, 0.0056], ["Ga", 0.2791, 0.9762, 0.998], ["Ga", 0.9755, 0.7461, 0.9936], ["Ga", 0.2678, 0.4586, 0.9966], ["Ga", 0.4978, 0.2297, 0.0057], ["Ga", 0.7371, 0.0498, 0.9891], ["Ga", 0.4997, 0.7673, 0.9998], ["Ga", 0.7818, 0.4888, 0.0073], ["Si", 0.7395, 0.7099, 0.9451], ["O", 0.6287, 0.121, 0.632], ["O", 0.6757, 0.9691, 0.8697], ["O", 0.8224, 0.804, 0.9727], ["Si", 0.6933, 0.2229, 0.6622], ["Pr", 0.2548, 0.7198, 0.9126], ["Pr", 0.1219, 0.7875, 0.7949], ["O", 0.4656, 0.6967, 0.5144], ["O", 0.7584, 0.5396, 0.7863], ["Si", 0.2957, 0.4045, 0.501], ["O", 0.2674, 0.8988, 0.5972], ["O", 0.6619, 0.3916, 0.5722], ["O", 0.2379, 0.6973, 0.5513], ["O", 0.7194, 0.1782, 0.7088], ["O", 0.6004, 0.4476, 0.4696], ["O", 0.4826, 0.979, 0.4818], ["O", 0.7216, 0.1248, 0.8023], ["Pr", 0.3531, 0.418, 0.828], ["Si", 0.8883, 0.9093, 0.4906], ["Pr", 0.8496, 0.9912, 0.7488], ["O", 0.6391, 0.5017, 0.8765], ["O", 0.543, 0.3442, 0.8053], ["O", 0.286, 0.062, 0.9497], ["O", 0.416, 0.703, 0.607], ["O", 0.3081, 0.9167, 0.7942], ["O", 0.0042, 0.901, 0.5809], ["O", 0.4249, 0.8301, 0.882], ["O", 0.2981, 0.0699, 0.8625], ["O", 0.9096, 0.7208, 0.8148], ["Pr", 0.9199, 0.8871, 0.8739], ["O", 0.1736, 0.3262, 0.8578], ["O", 0.431, 0.3138, 0.8903], ["O", 0.0661, 0.1204, 0.7395], ["O", 0.5316, 0.633, 0.7878], ["Si", 0.9228, 0.1658, 0.9192], ["O", 0.7911, 0.8063, 0.5912], ["O", 0.0313, 0.2186, 0.9514], ["O", 0.898, 0.7843, 0.5188], ["O", 0.3191, 0.1624, 0.7879], ["O", 0.7907, 0.2523, 0.5163], ["Pr", 0.8364, 0.9992, 0.6255], ["O", 0.7694, 0.7321, 0.8964], ["O", 0.5985, 0.3428, 0.6599], ["O", 0.1548, 0.3664, 0.5091], ["O", 0.1553, 0.3496, 0.7704], ["Si", 0.7843, 0.3733, 0.5475], ["O", 0.119, 0.7949, 0.8673], ["O", 0.6728, 0.8943, 0.7895], ["O", 0.3767, 0.852, 0.9722], ["O", 0.9932, 0.5444, 0.7678], ["Si", 0.0898, 0.0045, 0.707], ["O", 0.903, 0.3957, 0.9843], ["O", 0.5917, 0.1312, 0.5325], ["O", 0.8561, 0.8754, 0.4436], ["Pr", 0.4798, 0.8448, 0.752], ["O", 0.1903, 0.6844, 0.6329], ["O", 0.3673, 0.087, 0.549], ["O", 0.8379, 0.0607, 0.942], ["O", 0.8072, 0.4927, 0.5156], ["Si", 0.3224, 0.6901, 0.5082], ["O", 0.3461, 0.2078, 0.6378], ["O", 0.2239, 0.5812, 0.7866], ["Si", 0.4865, 0.0171, 0.5307], ["O", 0.7649, 0.5635, 0.9547], ["Si", 0.6398, 0.5813, 0.7588], ["Pr", 0.9728, 0.4832, 0.9202], ["Pr", 0.4051, 0.0082, 0.6499], ["Pr", 0.6091, 0.7193, 0.5628], ["O", 0.5888, 0.7202, 0.9513], ["O", 0.91, 0.4855, 0.8449], ["O", 0.8256, 0.25, 0.638], ["Pr", 0.4659, 0.0043, 0.9122], ["O", 0.8446, 0.6488, 0.6721], ["O", 0.9707, 0.9693, 0.8073], ["Si", 0.7116, 0.1333, 0.5028], ["Si", 0.8971, 0.5775, 0.8058], ["O", 0.2062, 0.4789, 0.9436], ["O", 0.4507, 0.5352, 0.6664], ["O", 0.0717, 0.8742, 0.7302], ["O", 0.8342, 0.4201, 0.4402], ["O", 0.6075, 0.4675, 0.7278], ["O", 0.8507, 0.2856, 0.9014], ["O", 0.7864, 0.0056, 0.5103], ["Si", 0.4694, 0.6786, 0.6545], ["Pr", 0.5365, 0.198, 0.7557], ["O", 0.0504, 0.3538, 0.6418], ["O", 0.6178, 0.698, 0.6457], ["Si", 0.9549, 0.2813, 0.613], ["Pr", 0.482, 0.2727, 0.5871], ["Pr", 0.2418, 0.2475, 0.9189], ["O", 0.592, 0.1267, 0.971], ["O", 0.3868, 0.337, 0.9789], ["Pr", 0.0984, 0.175, 0.8142], ["O", 0.153, 0.4962, 0.709], ["O", 0.4808, 0.02, 0.7176], ["Pr", 0.1507, 0.0397, 0.5542], ["O", 0.9971, 0.0983, 0.8819], ["O", 0.539, 0.9125, 0.5615], ["Si", 0.3503, 0.044, 0.8167], ["O", 0.5032, 0.039, 0.8172], ["O", 0.3874, 0.3812, 0.538], ["O", 0.002, 0.1539, 0.593], ["O", 0.411, 0.3387, 0.7138], ["Si", 0.9238, 0.7813, 0.5702], ["O", 0.7304, 0.6485, 0.4608], ["O", 0.2813, 0.5533, 0.4916], ["O", 0.9134, 0.3754, 0.574], ["Si", 0.5122, 0.423, 0.6922], ["Pr", 0.0499, 0.5463, 0.52], ["Si", 0.7362, 0.5048, 0.4697], ["O", 0.6687, 0.1485, 0.4533], ["Pr", 0.032, 0.5761, 0.6563], ["Si", 0.2688, 0.7517, 0.5986], ["O", 0.4195, 0.7807, 0.6851], ["Pr", 0.2068, 0.2683, 0.6956], ["O", 0.9788, 0.6475, 0.5796], ["O", 0.0185, 0.9809, 0.4885], ["O", 0.6649, 0.6957, 0.7263], ["Si", 0.1345, 0.4926, 0.7594], ["Si", 0.7291, 0.7322, 0.681], ["O", 0.3522, 0.3552, 0.4544], ["O", 0.0384, 0.6787, 0.9464], ["Pr", 0.7248, 0.3487, 0.8424], ["O", 0.0688, 0.6101, 0.4483], ["O", 0.3953, 0.5796, 0.8812], ["O", 0.749, 0.8781, 0.6835], ["O", 0.2146, 0.0378, 0.6829], ["Pr", 0.5784, 0.7035, 0.8588], ["O", 0.1637, 0.1375, 0.452], ["O", 0.9657, 0.0159, 0.678], ["Pr", 0.5082, 0.4631, 0.9287], ["O", 0.2578, 0.7827, 0.4757], ["Si", 0.6524, 0.0063, 0.8225]]}, "structure_after_r2scan": {"lattice_angstrom": [[10.9, 0.0, 0.0], [0.0, 10.9, 0.0], [0.0, 0.0, 32.094]], "sites_fractional": [["Ga", 0.0515, 0.0343, 0.4337], ["Ga", 0.2482, 0.2515, 0.4235], ["Ga", 0.9828, 0.5085, 0.4138], ["Ga", 0.2, 0.7172, 0.4283], ["Ga", 0.5273, 0.0317, 0.4326], ["Ga", 0.7568, 0.2673, 0.4179], ["Ga", 0.4812, 0.4608, 0.4299], ["Ga", 0.765, 0.7618, 0.4196], ["P", 0.1213, 0.3758, 0.3817], ["P", 0.3852, 0.1285, 0.3853], ["P", 0.124, 0.8781, 0.386], ["P", 0.3682, 0.6171, 0.3905], ["P", 0.6143, 0.3732, 0.3785], ["P", 0.8909, 0.1277, 0.3872], ["P", 0.619, 0.8831, 0.3865], ["P", 0.869, 0.6358, 0.3731], ["Ga", 1.0, 0.2489, 0.3393], ["Ga", 0.2545, 0.9981, 0.3422], ["Ga", 0.0064, 0.7602, 0.3379], ["Ga", 0.2522, 0.5014, 0.3408], ["Ga", 0.4967, 0.2451, 0.3374], ["Ga", 0.7535, 0.0026, 0.3428], ["Ga", 0.494, 0.7486, 0.3435], ["Ga", 0.7446, 0.4988, 0.3372], ["P", 0.125, 0.125, 0.2972], ["P", 0.375, 0.375, 0.2972], ["P", 0.125, 0.625, 0.2972], ["P", 0.375, 0.875, 0.2972], ["P", 0.625, 0.125, 0.2972], ["P", 0.875, 0.375, 0.2972], ["P", 0.625, 0.625, 0.2972], ["P", 0.875, 0.875, 0.2972], ["Ga", 0.0, 0.0, 0.2547], ["Ga", 0.25, 0.25, 0.2547], ["Ga", 0.0, 0.5, 0.2547], ["Ga", 0.25, 0.75, 0.2547], ["Ga", 0.5, 0.0, 0.2547], ["Ga", 0.75, 0.25, 0.2547], ["Ga", 0.5, 0.5, 0.2547], ["Ga", 0.75, 0.75, 0.2547], ["P", 0.125, 0.375, 0.2123], ["P", 0.375, 0.125, 0.2123], ["P", 0.125, 0.875, 0.2123], ["P", 0.375, 0.625, 0.2123], ["P", 0.625, 0.375, 0.2123], ["P", 0.875, 0.125, 0.2123], ["P", 0.625, 0.875, 0.2123], ["P", 0.875, 0.625, 0.2123], ["Ga", 0.0, 0.25, 0.1698], ["Ga", 0.25, 0.0, 0.1698], ["Ga", 0.0, 0.75, 0.1698], ["Ga", 0.25, 0.5, 0.1698], ["Ga", 0.5, 0.25, 0.1698], ["Ga", 0.75, 0.0, 0.1698], ["Ga", 0.5, 0.75, 0.1698], ["Ga", 0.75, 0.5, 0.1698], ["P", 0.125, 0.125, 0.1274], ["P", 0.375, 0.375, 0.1274], ["P", 0.125, 0.625, 0.1274], ["P", 0.375, 0.875, 0.1274], ["P", 0.625, 0.125, 0.1274], ["P", 0.875, 0.375, 0.1274], ["P", 0.625, 0.625, 0.1274], ["P", 0.875, 0.875, 0.1274], ["Ga", 0.0008, 0.9967, 0.082], ["Ga", 0.2558, 0.2413, 0.087], ["Ga", 0.0027, 0.4995, 0.0859], ["Ga", 0.2453, 0.7482, 0.0799], ["Ga", 0.5078, 0.9921, 0.0857], ["Ga", 0.7492, 0.2513, 0.0846], ["Ga", 0.5016, 0.4984, 0.0832], ["Ga", 0.7487, 0.7549, 0.0835], ["P", 0.1276, 0.3626, 0.0469], ["P", 0.3755, 0.1097, 0.0466], ["P", 0.1163, 0.8746, 0.034], ["P", 0.374, 0.6117, 0.0378], ["P", 0.6303, 0.3759, 0.039], ["P", 0.8655, 0.1227, 0.0413], ["P", 0.6325, 0.8848, 0.0381], ["P", 0.8826, 0.6306, 0.0455], ["Ga", 0.9819, 0.2649, 0.0058], ["Ga", 0.2827, 0.9752, 0.9975], ["Ga", 0.974, 0.7462, 0.9906], ["Ga", 0.261, 0.4491, 0.0004], ["Ga", 0.5007, 0.2294, 0.0055], ["Ga", 0.7335, 0.0401, 0.9881], ["Ga", 0.4948, 0.7609, 0.0008], ["Ga", 0.7826, 0.494, 0.0024], ["Si", 0.7346, 0.711, 0.9428], ["O", 0.6193, 0.1347, 0.6334], ["O", 0.6774, 0.0094, 0.8681], ["O", 0.8188, 0.8058, 0.9709], ["Si", 0.6847, 0.2375, 0.663], ["Pr", 0.2457, 0.7706, 0.911], ["Pr", 0.1096, 0.8149, 0.7944], ["O", 0.4636, 0.7028, 0.5145], ["O", 0.7376, 0.5653, 0.7926], ["Si", 0.2902, 0.4149, 0.5021], ["O", 0.2605, 0.9104, 0.5993], ["O", 0.66, 0.4022, 0.5729], ["O", 0.2355, 0.7103, 0.5519], ["O", 0.7074, 0.1977, 0.7104], ["O", 0.6021, 0.4514, 0.4706], ["O", 0.4779, 0.9894, 0.4842], ["O", 0.7081, 0.1641, 0.8015], ["Pr", 0.3215, 0.4328, 0.8292], ["Si", 0.8866, 0.9173, 0.4917], ["Pr", 0.8352, 0.0267, 0.745], ["O", 0.6067, 0.5181, 0.8844], ["O", 0.5176, 0.372, 0.8091], ["O", 0.2924, 0.0533, 0.9475], ["O", 0.4107, 0.7163, 0.6084], ["O", 0.3096, 0.9287, 0.7947], ["O", 0.9967, 0.9102, 0.5826], ["O", 0.4314, 0.8602, 0.8862], ["O", 0.2764, 0.0896, 0.8593], ["O", 0.9106, 0.7322, 0.8155], ["Pr", 0.8998, 0.9072, 0.8703], ["O", 0.1386, 0.3452, 0.8642], ["O", 0.4118, 0.3123, 0.8918], ["O", 0.0531, 0.1495, 0.739], ["O", 0.5179, 0.6617, 0.7871], ["Si", 0.9098, 0.1724, 0.9186], ["O", 0.7847, 0.8158, 0.591], ["O", 0.0212, 0.2187, 0.9513], ["O", 0.8985, 0.7916, 0.5193], ["O", 0.3063, 0.1771, 0.7854], ["O", 0.791, 0.2575, 0.5191], ["Pr", 0.8274, 0.012, 0.6241], ["O", 0.7422, 0.7559, 0.895], ["O", 0.5942, 0.3613, 0.6606], ["O", 0.1493, 0.3762, 0.5098], ["O", 0.1586, 0.3713, 0.7754], ["Si", 0.7831, 0.3822, 0.5487], ["O", 0.1052, 0.8398, 0.8661], ["O", 0.6641, 0.9316, 0.7871], ["O", 0.3615, 0.8358, 0.9769], ["O", 0.9668, 0.5323, 0.7713], ["Si", 0.0769, 0.0327, 0.7064], ["O", 0.9112, 0.4027, 0.9849], ["O", 0.5896, 0.1408, 0.5345], ["O", 0.854, 0.8839, 0.4446], ["Pr", 0.4783, 0.8681, 0.7511], ["O", 0.1849, 0.6924, 0.6334], ["O", 0.3633, 0.1015, 0.5514], ["O", 0.8323, 0.0607, 0.9409], ["O", 0.8102, 0.4975, 0.5157], ["Si", 0.3206, 0.6992, 0.5087], ["O", 0.3438, 0.2327, 0.6392], ["O", 0.1928, 0.6075, 0.7881], ["Si", 0.4812, 0.0293, 0.5329], ["O", 0.7869, 0.5713, 0.9498], ["Si", 0.6284, 0.6037, 0.7602], ["Pr", 0.9875, 0.4781, 0.9184], ["Pr", 0.3938, 0.0313, 0.6522], ["Pr", 0.5982, 0.733, 0.5663], ["O", 0.5867, 0.6994, 0.9559], ["O", 0.8874, 0.5031, 0.8499], ["O", 0.8185, 0.258, 0.6389], ["Pr", 0.4751, 0.0498, 0.9055], ["O", 0.8432, 0.6689, 0.6733], ["O", 0.9532, 0.9951, 0.8052], ["Si", 0.7099, 0.1407, 0.5048], ["Si", 0.883, 0.5897, 0.8089], ["O", 0.2052, 0.4584, 0.9465], ["O", 0.4461, 0.5557, 0.6688], ["O", 0.0648, 0.9039, 0.7303], ["O", 0.8338, 0.4235, 0.4405], ["O", 0.6017, 0.4865, 0.7299], ["O", 0.8345, 0.2925, 0.9033], ["O", 0.7841, 0.0121, 0.5122], ["Si", 0.4652, 0.6978, 0.6559], ["Pr", 0.5245, 0.2256, 0.7581], ["O", 0.0447, 0.3605, 0.6439], ["O", 0.6138, 0.7154, 0.647], ["Si", 0.9493, 0.2892, 0.6145], ["Pr", 0.4792, 0.2843, 0.587], ["Pr", 0.2249, 0.2412, 0.9196], ["O", 0.5877, 0.1204, 0.9703], ["O", 0.3822, 0.3319, 0.9816], ["Pr", 0.0869, 0.1864, 0.8152], ["O", 0.1299, 0.508, 0.7113], ["O", 0.4674, 0.0487, 0.7188], ["Pr", 0.1434, 0.0487, 0.5563], ["O", 0.9862, 0.1116, 0.8806], ["O", 0.5307, 0.9259, 0.5645], ["Si", 0.3401, 0.0621, 0.815], ["O", 0.4934, 0.0699, 0.8208], ["O", 0.3804, 0.3964, 0.5396], ["O", 0.9943, 0.1622, 0.5937], ["O", 0.4059, 0.3596, 0.7149], ["Si", 0.9181, 0.7899, 0.5708], ["O", 0.733, 0.6526, 0.4613], ["O", 0.2742, 0.5635, 0.4924], ["O", 0.9102, 0.3862, 0.5764], ["Si", 0.5085, 0.4417, 0.6931], ["Pr", 0.0472, 0.5585, 0.5201], ["Si", 0.7377, 0.5093, 0.4701], ["O", 0.6687, 0.1547, 0.4553], ["Pr", 0.0224, 0.582, 0.6543], ["Si", 0.2626, 0.7629, 0.5997], ["O", 0.4153, 0.8026, 0.6855], ["Pr", 0.203, 0.2892, 0.6972], ["O", 0.9738, 0.6562, 0.5805], ["O", 0.017, 0.9894, 0.4904], ["O", 0.6619, 0.7159, 0.7276], ["Si", 0.1137, 0.5076, 0.7617], ["Si", 0.7264, 0.7507, 0.6819], ["O", 0.3493, 0.3629, 0.4562], ["O", 0.0512, 0.6821, 0.9455], ["Pr", 0.7014, 0.3747, 0.8483], ["O", 0.0652, 0.6166, 0.4487], ["O", 0.3582, 0.6043, 0.8801], ["O", 0.7434, 0.8973, 0.6837], ["O", 0.2006, 0.067, 0.6818], ["Pr", 0.5545, 0.7101, 0.8599], ["O", 0.1637, 0.142, 0.4534], ["O", 0.9517, 0.0415, 0.6781], ["Pr", 0.4546, 0.4805, 0.9298], ["O", 0.2568, 0.7911, 0.4757], ["Si", 0.6462, 0.0409, 0.821]]}, "definitions": "The barrier for holes is the channel's valence edge less the insulator's, and that for electrons is the insulator's conduction edge less the channel's. By our own rule, the glass's valence edge passes over one filled level for every 20 anions, which in oxides usually puts it 0.2 to 0.7 eV under the highest, and with nitrogen can put it further. Its conduction edge passes over up to as many empty levels that are spread over fewer than ten atoms.", "run_times": ["r²SCAN and HSE06 on the channel's crystal in our DFT code (8 atoms): 15 s on 16 vCPUs (AMD EPYC).", "melt, quench and vibrations of the glass with PET-MAD, 6 runs (99 atoms): 2,233 to 3,428 s each on 4 vCPUs (AMD EPYC).", "r²SCAN relaxation of the glass in our DFT code, 6 runs (99 atoms): 174 to 683 s each on 16 vCPUs (AMD EPYC, Intel Xeon).", "levels of the glass in our DFT code, once with HSE06 and twice with dielectric-dependent PBE0, 6 runs (99 atoms): 172 to 386 s each on 16 vCPUs (AMD EPYC, Intel Xeon).", "melt and quench of the insulator on the channel with PET-MAD, 10 runs (221 atoms): 524 to 1,483 s each on 16 vCPUs (AMD EPYC, Intel Xeon).", "r²SCAN relaxation of the stack in our DFT code, 10 runs (221 atoms): 180 to 525 s each on 16 vCPUs (AMD EPYC, Intel Xeon)."]}